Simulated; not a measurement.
{"material": "amorphous Mo₅₈Ti₁₆Al₁₄Nb₁₂", "nominal_atomic_percent": {"Al": 14.0, "Mo": 58.0, "Nb": 12.0, "Ti": 16.0}, "how_its_cells_were_made": "The learned potential PET-MAD-S 1.6 cooled 6 melts of about 100 atoms (starting temperature 2400 to 2700 K) at 26 to 86 K/ps, with its pressure corrected to DFT's, to 45% of their starting temperature, and then to 300 K in a few ps. VASP, in r²SCAN at one k-point, without spin, then relaxed each glass's atoms and volume at 0 K. So fast a quench leaves more disorder than a real glass has, and the composition may really crystallise or unmix.", "cell": "Number 6 of 6. One cell's values scatter about the glass's.", "atoms_in_the_cell": {"Al": 14, "Mo": 58, "Nb": 12, "Ti": 16}, "structure": {"method": "A learned potential's quench, relaxed in r²SCAN by VASP.", "cubic_cell_side_angstrom": 11.774, "positions_angstrom": {"Al": [[3.59, 10.21, 8.21], [11.25, 1.5, 9.12], [10.95, 10.43, 9.53], [6.58, 3.26, 4.0], [3.15, 11.34, 11.31], [11.63, 5.03, 5.26], [9.2, 3.69, 11.61], [11.36, 7.94, 8.49], [8.45, 10.51, 10.86], [9.84, 7.43, 1.88], [3.41, 4.91, 7.28], [5.83, 9.3, 5.19], [7.3, 0.69, 4.51], [10.85, 5.53, 0.55]], "Mo": [[0.8, 5.49, 7.78], [11.15, 0.32, 2.3], [3.19, 8.92, 5.99], [2.59, 7.47, 8.18], [6.38, 10.83, 9.17], [6.79, 3.57, 1.0], [1.07, 9.85, 7.55], [10.12, 7.96, 10.97], [0.21, 6.19, 2.97], [7.95, 6.22, 0.4], [4.45, 2.48, 6.56], [0.63, 6.41, 10.34], [6.17, 4.35, 7.04], [7.07, 7.92, 10.4], [2.01, 1.74, 1.38], [9.85, 1.11, 11.39], [5.93, 10.78, 0.13], [1.9, 8.35, 3.47], [11.12, 3.48, 7.33], [7.47, 6.32, 8.04], [0.89, 10.53, 4.89], [7.86, 8.03, 6.15], [0.16, 0.79, 6.61], [4.35, 0.8, 9.03], [5.02, 6.83, 6.38], [11.0, 2.59, 4.37], [3.9, 0.22, 1.99], [4.93, 6.29, 9.05], [7.07, 5.69, 5.07], [6.31, 1.29, 2.06], [2.64, 4.91, 9.81], [6.02, 5.46, 2.49], [10.0, 0.09, 4.5], [7.38, 7.57, 3.16], [3.45, 10.48, 4.04], [5.8, 8.78, 7.8], [3.08, 7.0, 11.32], [8.69, 8.92, 8.61], [2.08, 2.31, 10.73], [8.45, 9.74, 4.05], [5.54, 7.79, 0.92], [2.36, 6.21, 5.18], [4.33, 1.49, 4.24], [1.66, 0.02, 9.06], [3.2, 6.12, 2.22], [7.92, 8.99, 1.08], [0.42, 0.3, 11.47], [8.95, 4.82, 2.68], [9.9, 6.26, 7.0], [4.32, 4.68, 4.67], [1.98, 2.67, 8.23], [1.35, 1.15, 3.83], [3.49, 9.14, 1.25], [2.63, 0.3, 6.47], [9.41, 1.49, 6.59], [8.86, 2.27, 2.35], [11.66, 3.82, 10.29], [0.79, 7.71, 1.05]], "Nb": [[4.49, 8.94, 10.33], [10.71, 9.95, 0.58], [1.84, 3.15, 5.82], [5.93, 10.39, 2.78], [1.84, 4.65, 0.69], [1.41, 9.22, 10.53], [4.6, 7.57, 3.66], [4.64, 2.0, 11.57], [6.83, 1.65, 7.7], [7.31, 1.43, 10.89], [9.77, 6.95, 4.56], [7.04, 4.59, 10.05]], "Ti": [[9.0, 3.95, 5.54], [11.06, 9.29, 3.36], [4.7, 3.36, 9.12], [8.88, 0.16, 8.72], [8.5, 11.48, 1.76], [9.76, 5.83, 9.66], [7.75, 10.76, 6.56], [4.92, 5.14, 11.74], [4.19, 3.33, 2.3], [1.64, 3.9, 3.36], [8.97, 3.21, 8.77], [11.35, 2.97, 1.49], [10.3, 9.73, 6.55], [1.48, 10.51, 1.82], [5.1, 11.55, 6.34], [0.48, 7.76, 5.86]]}}, "density": {"method": "The volume that VASP's r²SCAN gave after the learned potential's quench.", "known_error": "Against 31 measured amorphous metals it was 3% high on average, and its root-mean-square error in a change was 9%.", "g_per_cm3": 7.96}, "resistivity": {"method": "Calculated by the Kubo–Greenwood formula, in r²SCAN without spin, by our plane-wave PAW DFT code, at 500 eV on a shifted 3×3×3 mesh. The formula's delta function is broadened to a half-width of 0.1 eV at 1/e of its height. The conductivity is averaged over the axes. The structure is VASP's relaxed one, with no thermal motion, so the temperature enters only by the Fermi function. Spin–orbit coupling, localisation beyond the cell, and a real sample's impurities, voids and surfaces are left out.", "known_error": "It narrowly missed our bar on 93 measured amorphous metals with under 40% of Mn, Fe and Co. It was about 10% low on average, and the root-mean-square error of the logarithm was 26% (32% among films), against 53% for one constant. By a split made afterwards, the 71 that are based on transition metals give 21% against 28%, with 83% of clearly different pairs in the right order, where our bar is 85%. All ten that measure over 300 µΩ cm came out at 0.4 to 0.7 of that. Only one of the 93 held nitrogen, and none was a boride or phosphide of an early transition metal.", "cautions": ["Some of these results are doubtful; see the notes after them."], "at_300_k_microohm_cm": 134.0, "at_other_broadenings_microohm_cm": {"0.05 eV": 140.0, "0.2 eV": 129.0, "0.4 eV": 124.0}, "notes_on_the_results": {"cautions": ["In this cell, Bragg reflections are stronger than in most of our glasses, and such partial order can lower the resistivity.", "In this cell, the program found no broadening at which the conductivity is level at 300 K.", "Among the checked alloys that were calculated at 100 to 200 µΩ cm, one constant did as well as this method (22%), so a small difference from another such alloy may not be real."]}}, "density_of_states": {"method": "Our sums over the same levels, in r²SCAN without spin, by our plane-wave PAW DFT code, each broadened by exp(−x²/s²) with s = 0.15 eV, and counting both spins.", "known_error": "It wasn't checked against measurements. A measured Sommerfeld coefficient is larger than the bare one, by the electrons' coupling to vibrations and spins.", "at_the_fermi_level_per_ev_and_atom": 0.79}, "run_times": ["r²SCAN ground state and Kubo–Greenwood sums in our DFT code (100 atoms): 259 s on 16 vCPUs (AMD EPYC)."]}